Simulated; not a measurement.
{"material": "Zr3Pd4", "space_group": "R-3 (148)", "method": "Plane-wave PAW DFT in our DFT code, on a perfect, fully ordered crystal, which may really be disordered, or stable only at another pressure or temperature. The main method, r²SCAN, relaxed it at 0 K within its space group, and searched its primitive cell for a lower electronic or magnetic state. Its Fermi surface is in r²SCAN, PBEsol, LAK (the meta-GGA of Lebeda, Aschebrock and Kümmel), HSE06 and r²SCAN with spin–orbit coupling, all from that structure and any moments, with no further search. Spin–orbit coupling is left out unless it's named. The interpolated bands were cut into sheets at a row of energies, for a thermal mean at 295 K, and Chambers's formula was summed over the electrons' semiclassical orbits on them, without magnetic breakdown. Except in any section on phonons, the scattering isn't calculated. Every state is assumed to have either the same mean free path λ or the same relaxation time, whose size then cancels from the weak-field Hall coefficient. In r²SCAN, PBEsol, LAK, HSE06 and r²SCAN with spin–orbit coupling the sheets are the program's coarser ones, since the run with the usual ones failed. The Hall tensors for assumed scattering in r²SCAN, PBEsol, LAK, HSE06 and r²SCAN with spin–orbit coupling, at 295 K, and any bands' parts of them, come instead from further runs, in which our own code summed the weak-field limit of Chambers's formula over the sheets' triangles, with no orbits. Those sheets were cut at the usual accuracy, though in PBEsol, HSE06 and r²SCAN with spin–orbit coupling without the program's optional refinement.", "definitions": "The Hall tensor R is that of E = (R B) × J, and is negative for electrons. Its mean is a third of its trace. The Hall density is 1/|eR|, from that mean, and counts the carriers only for a single round pocket. ρλ is the resistivity times an equal path, and its mean is that of the mean conductivity. The Hall mobility is the size of the mean R over the mean resistivity, so in an anisotropic metal it mixes directions. It's left out where the anisotropy is extreme, or puts it above the mobility for every choice of axes. The ballistic conductance is per area of the named plane. x lies along a, y in the plane of a and b, and z at right angles to both.", "tests": "Our tests, as shares of a Hall tensor's largest component (or of 0.5e-10 m³/C, if that is more), for assumed scattering: in the main method, finer meshes and sheets moved about 4,000 metals' tensors at 0 K by a median 0.3%, about one in 100 by over 10%, and the worst by 56%. Our own sum over the triangles stands in for the orbits where the usual sheets failed, where ρλ differs over tenfold between directions, or where the tensors at 0 and 295 K lie very far apart. In PBEsol, VASP with BoltzTraP2 repeated 131 cells of up to 8 atoms within a median 2.5% for equal paths and 5% for equal times, though a tenth were over about 20% off, and the worst 73%. The finer settings moved the mean transverse magnetoresistance at 100 T nm by a median 0.3% of itself and up to 20%, where it's over 0.001%. HSE06's k-mesh is twice as coarse as the others', and neither it nor the phonons' meshes were tested.", "lab_check": "Our Hall coefficients missed their lab check, which was fixed beforehand for equal paths. In 15 nonmagnetic compounds at room temperature, two of them silicides and none an aluminide, the main method's differed from the measured ones by a median 59%, with one sign wrong, and 5 of 14 elements' signs were wrong too. For equal times the compounds' differed by 57%, with no sign wrong. With the phonons' own scattering they differed by 39%, with no sign wrong, in the 14 that gave a value. Most of the measurements are of films or were read off figures, and three doubtful ones were left out. Other studies of three of our worst misses, which we looked for only afterwards, differ from those used by up to tenfold and lie nearer to ours, so these figures may overstate our errors up to twofold.", "series": ["The Pd–Zr system: Hall coefficients", "Crystals in R-3 with 1+1+6 Pd and 6 X in the primitive cell: Hall coefficients"], "doubts": ["Some of these results are doubtful; see the notes after them."], "with_the_phonons'_scattering": "Its phonons weren't calculated, so its stability is unchecked too.", "Hall_coefficient_at_295_K_for_assumed_scattering_1e-10_m3_C": {"r²SCAN": {"equal_mean_free_paths": {"field along a": 4.55, "field along c": 2.82, "mean": 3.98}, "equal_relaxation_times": {"field along a": 2.94, "field along c": -2.35, "mean": 1.18}}, "PBEsol": {"equal_mean_free_paths": {"field along a": 4.45, "field along c": 1.79, "mean": 3.56}, "equal_relaxation_times": {"field along a": 3.4, "field along c": -2.82, "mean": 1.33}}, "LAK": {"equal_mean_free_paths": {"field along a": 4.36, "field along c": 3.36, "mean": 4.03}, "equal_relaxation_times": {"field along a": 2.66, "field along c": -2.02, "mean": 1.1}}, "HSE06": {"equal_mean_free_paths": {"field along a": 4.6, "field along c": 3.37, "mean": 4.19}, "equal_relaxation_times": {"field along a": 2.4, "field along c": -2.51, "mean": 0.761}}, "r²SCAN with spin–orbit coupling": {"equal_mean_free_paths": {"field along a": 4.6, "field along c": 3.03, "mean": 4.08}, "equal_relaxation_times": {"field along a": 3.05, "field along c": -2.1, "mean": 1.33}}}, "its_mean_for_equal_paths": {"sign": "All 5 methods with a value have it positive, though they share that assumption.", "range_across_methods_1e-10_m3_C": 0.63, "as_percent_of_their_mean_size": 16.0}, "from_that_mean": {"r²SCAN": {"sign": "as of holes", "Hall_density_1e22_per_cm3": 1.57, "Hall_density_per_atom": 0.283, "Hall_mobility_for_each_nm_of_path_cm2_V_s": 1.87}, "PBEsol": {"sign": "as of holes", "Hall_density_1e22_per_cm3": 1.75, "Hall_density_per_atom": 0.316, "Hall_mobility_for_each_nm_of_path_cm2_V_s": 1.66}, "LAK": {"sign": "as of holes", "Hall_density_1e22_per_cm3": 1.55, "Hall_density_per_atom": 0.28, "Hall_mobility_for_each_nm_of_path_cm2_V_s": 1.89}, "HSE06": {"sign": "as of holes", "Hall_density_1e22_per_cm3": 1.49, "Hall_density_per_atom": 0.269, "Hall_mobility_for_each_nm_of_path_cm2_V_s": 1.94}, "r²SCAN with spin–orbit coupling": {"sign": "as of holes", "Hall_density_1e22_per_cm3": 1.53, "Hall_density_per_atom": 0.276, "Hall_mobility_for_each_nm_of_path_cm2_V_s": 1.91}}, "by_band_in_r²SCAN_for_equal_paths": {"about": "The bands near the Fermi level, upwards in energy, but for those with next to no part. Two that a screw axis sticks together on a face of the zone count as one.", "bands": [{"percent_of_the_conductivity": 2.9, "part_of_the_mean_Hall_coefficient_1e-10_m3_C": 1.22}, {"percent_of_the_conductivity": 19.0, "part_of_the_mean_Hall_coefficient_1e-10_m3_C": 3.29}, {"percent_of_the_conductivity": 33.3, "part_of_the_mean_Hall_coefficient_1e-10_m3_C": 0.735}, {"percent_of_the_conductivity": 44.2, "part_of_the_mean_Hall_coefficient_1e-10_m3_C": -0.875}, {"percent_of_the_conductivity": 0.7, "part_of_the_mean_Hall_coefficient_1e-10_m3_C": -0.394}]}, "magnetoresistance": {"about": "The rise of the resistivity in a field, in % and to no finer than 0.001, for equal paths. It depends only on the field times the path. A mean is over fields and currents along x, y and z. These values have no lab check.", "transverse_mean": {"r²SCAN": {"100 T nm": 3.0, "1000 T nm": 65.0}, "PBEsol": {"100 T nm": 3.1, "1000 T nm": 67.0}, "LAK": {"100 T nm": 2.9, "1000 T nm": 64.0}, "HSE06": {"100 T nm": 2.7, "1000 T nm": 60.0}, "r²SCAN with spin–orbit coupling": {"100 T nm": 2.8, "1000 T nm": 64.0}}, "longitudinal_mean": {"r²SCAN": {"100 T nm": 1.7, "1000 T nm": 32.0}, "PBEsol": {"100 T nm": 1.7, "1000 T nm": 31.0}, "LAK": {"100 T nm": 1.7, "1000 T nm": 32.0}, "HSE06": {"100 T nm": 1.6, "1000 T nm": 32.0}, "r²SCAN with spin–orbit coupling": {"100 T nm": 1.5, "1000 T nm": 31.0}}, "in_r²SCAN_at_100_T_nm": {"field along x": {"current along x": 2.1, "current along y": 3.9, "current along z": 2.4}, "field along y": {"current along x": 3.9, "current along y": 2.1, "current along z": 2.4}, "field along z": {"current along x": 2.5, "current along y": 2.5, "current along z": 1.0}}}, "Fermi_surface": {"r²SCAN": {"rho_lambda_1e-16_ohm_m2": {"along a": 26.7, "along c": 15.0, "mean": 21.2}, "mean_speed_1e5_m_s": 3.21, "ballistic_conductance_1e15_S_m2": {"(0001)": 0.437, "(10-10)": 0.306, "(11-20)": 0.304, "(10-11)": 0.416}}, "PBEsol": {"rho_lambda_1e-16_ohm_m2": {"along a": 27.2, "along c": 15.0, "mean": 21.4}, "mean_speed_1e5_m_s": 2.94, "ballistic_conductance_1e15_S_m2": {"(0001)": 0.435, "(10-10)": 0.301, "(11-20)": 0.299, "(10-11)": 0.414}}, "LAK": {"rho_lambda_1e-16_ohm_m2": {"along a": 26.8, "along c": 15.1, "mean": 21.3}, "mean_speed_1e5_m_s": 3.19, "ballistic_conductance_1e15_S_m2": {"(0001)": 0.436, "(10-10)": 0.304, "(11-20)": 0.303, "(10-11)": 0.413}}, "HSE06": {"rho_lambda_1e-16_ohm_m2": {"along a": 27.5, "along c": 15.1, "mean": 21.6}, "mean_speed_1e5_m_s": 3.74, "ballistic_conductance_1e15_S_m2": {"(0001)": 0.434, "(10-10)": 0.296, "(11-20)": 0.296, "(10-11)": 0.411}}, "r²SCAN with spin–orbit coupling": {"rho_lambda_1e-16_ohm_m2": {"along a": 27.0, "along c": 15.1, "mean": 21.4}, "mean_speed_1e5_m_s": 3.17, "ballistic_conductance_1e15_S_m2": {"(0001)": 0.434, "(10-10)": 0.303, "(11-20)": 0.301, "(10-11)": 0.412}}}, "at_0_K": {"Hall_coefficient_1e-10_m3_C": {"r²SCAN": {"equal_mean_free_paths": {"field along a": 5.4, "field along c": 5.21, "mean": 5.34}, "equal_relaxation_times": {"field along a": 1.88, "field along c": -2.88, "mean": 0.295}}}, "largest_change_of_a_component_with_finer_meshes_and_sheets_in_r²SCAN": {"equal_mean_free_paths": {"1e-10_m3_C": 0.017, "percent_of_the_largest_component": 0.3}, "equal_relaxation_times": {"1e-10_m3_C": 0.014, "percent_of_the_largest_component": 0.5}}}, "copper_calculated_likewise": {"Hall_coefficient_at_295_K_1e-10_m3_C": {"with_the_phonons'_scattering": {"r²SCAN": -0.399, "PBEsol": -0.389, "RPBE": -0.477}, "equal_mean_free_paths": {"r²SCAN": -0.357, "PBEsol": -0.358, "LAK": -0.35, "HSE06": -0.375}, "equal_relaxation_times": {"r²SCAN": -0.452, "PBEsol": -0.453, "LAK": -0.444, "HSE06": -0.472}}, "transverse_magnetoresistance_at_100_T_nm_percent": {"r²SCAN": 0.027, "PBEsol": 0.027, "LAK": 0.027, "HSE06": 0.028}}, "structure_in_r²SCAN": {"conventional_cell": {"lengths_A": [12.5641, 12.5641, 5.5473], "angles_deg": [90.0, 90.0, 120.0]}, "primitive_vectors_A": [[6.282, 3.6269, 1.8491], [-6.282, 3.6269, 1.8491], [0.0, -7.2539, 1.8491]], "fractional_sites": [["Zr", 0.2665, 0.3978, 0.0074], ["Zr", 0.0074, 0.2665, 0.3978], ["Zr", 0.3978, 0.0074, 0.2665], ["Zr", 0.7335, 0.6022, 0.9926], ["Zr", 0.9926, 0.7335, 0.6022], ["Zr", 0.6022, 0.9926, 0.7335], ["Pd", 0.0, 0.0, 0.0], ["Pd", 0.5, 0.5, 0.5], ["Pd", 0.762, 0.9234, 0.4387], ["Pd", 0.4387, 0.762, 0.9234], ["Pd", 0.9234, 0.4387, 0.762], ["Pd", 0.238, 0.0766, 0.5613], ["Pd", 0.5613, 0.238, 0.0766], ["Pd", 0.0766, 0.5613, 0.238]]}, "notes_on_the_results": {"doubts": ["In HSE06 the program warned of a possible lower state, with a gap or unpaired spins, though true metals can get that warning too. None was searched for.", "For a field along at least one axis, the Hall coefficient's sign depends on the scattering."]}, "run_times": ["r²SCAN relaxation of the crystal, with a search for lower electronic states, in our DFT code (14 atoms): 1,281 s on 32 vCPUs (Intel Xeon).", "r²SCAN Fermi sheets at 295 K, with their orbits in a magnetic field, in our DFT code, in which at least one calculation stopped for want of memory: 168 s on 16 vCPUs (AMD EPYC).", "r²SCAN Fermi sheets at 295 K, with their orbits in a magnetic field, in our DFT code (14 atoms): 135 s on 16 vCPUs (AMD EPYC).", "r²SCAN Fermi sheets at 0 K, with their orbits in a magnetic field, in our DFT code, 2 runs (14 atoms): 115 to 138 s each on 16 vCPUs (AMD EPYC 9R45, Intel Xeon).", "PBEsol Fermi sheets at 295 K, with their orbits in a magnetic field, in our DFT code, in which at least one calculation stopped for want of memory: 217 s on 16 vCPUs (AMD EPYC).", "PBEsol Fermi sheets at 295 K, with their orbits in a magnetic field, in our DFT code (14 atoms): 236 s on 16 vCPUs (Intel Xeon).", "LAK Fermi sheets at 295 K, with their orbits in a magnetic field, in our DFT code, in which at least one calculation stopped for want of memory: 185 s on 16 vCPUs (AMD EPYC).", "LAK Fermi sheets at 295 K, with their orbits in a magnetic field, in our DFT code (14 atoms): 225 s on 16 vCPUs (Intel Xeon).", "HSE06 Fermi sheets at 295 K, with their orbits in a magnetic field, in our DFT code, in which at least one calculation stopped for want of memory: 589 s on 16 vCPUs (Intel Xeon).", "HSE06 Fermi sheets at 295 K, with their orbits in a magnetic field, in our DFT code (14 atoms): 161 s on 16 vCPUs (Intel Xeon).", "r²SCAN with spin–orbit coupling Fermi sheets at 295 K, with their orbits in a magnetic field, in our DFT code, in which at least one calculation stopped for want of memory: 622 s on 16 vCPUs (AMD EPYC).", "r²SCAN with spin–orbit coupling Fermi sheets at 295 K, with their orbits in a magnetic field, in our DFT code (14 atoms): 550 s on 16 vCPUs (Intel Xeon).", "r²SCAN Fermi sheets at 295 K, for the sum over their triangles, in our DFT code (14 atoms): 1,081 s on 16 vCPUs (Intel Xeon).", "PBEsol Fermi sheets at 295 K, for the sum over their triangles, in our DFT code (14 atoms): 122 s on 16 vCPUs (AMD EPYC).", "LAK Fermi sheets at 295 K, for the sum over their triangles, in our DFT code, 2 runs (14 atoms): 225 to 1,514 s each on 16 vCPUs (Intel Xeon).", "HSE06 Fermi sheets at 295 K, for the sum over their triangles, in our DFT code (14 atoms): 267 s on 16 vCPUs (AMD EPYC).", "r²SCAN with spin–orbit coupling Fermi sheets at 295 K, for the sum over their triangles, in our DFT code, in which at least one calculation stopped for want of memory: 344 s on 16 vCPUs (AMD EPYC).", "r²SCAN with spin–orbit coupling Fermi sheets at 295 K, for the sum over their triangles, in our DFT code (14 atoms): 567 s on 32 vCPUs (Intel Xeon)."]}